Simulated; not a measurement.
{"formula": "K5Na3Mo4O16", "space_group": "P1", "property": "point defect", "of": {"defect": "Nb on Mo's site", "site": ["Mo", "1a", 0.0089, 1.0139, 0.7227]}, "method": {"name": "HSE06 supercell at one k-point, with the atoms held where r²SCAN left them after a search in PBEsol, and corrected for its size", "program": "VASP 6.6.1, with our DFT code for the band gap and the permittivities, and pydefect 0.10.1 for the correction"}, "notes": ["VASP then ran HSE06 on four of the defect's structures and on the perfect cell, with the atoms held. Those are the states that were stable in r²SCAN or might become so, with any other spin that lay lowest in PBEsol but that neither of the two could hold, and the hybrid hasn't tested any other charge. The valence-band top is the perfect cell's highest level, moved by r²SCAN's step from its k-point to the true top, and the gap of 5.9 eV is HSE06's by our DFT code.", "Where Nb has a partly filled d or f shell, its levels are less sure, since its structures and spins come from semilocal functionals, and a hybrid too can misplace such a shell.", "This Nb has no valence electron left to give once the defect's charge is −1, so at +1 the further holes are on the host's atoms. Only the nearest neighbours are listed, so longer bonds may be left out.", "In such a compound of Mo, HSE06's gap may be too wide as well as too narrow, and the levels' depths err with it.", "The remaining notes are on the crystal's structure and ground state.", "In a wide-gap oxide of Ti, V, Nb, Ta, Mo or W, the gap in r²SCAN is typically 0 to 15% below the measured edge of absorption, by our tests."], "caution": "Some of these results are doubtful; see the notes after them.", "structure": {"cell": {"a": 5.924, "b": 5.942, "c": 15.027, "alpha": 90.99, "beta": 89.56, "gamma": 119.13}, "sites": [["K", "1a", 0, 0, 0], ["K", "1a", 0.092, 0.0808, 0.4989], ["K", "1a", 0.4081, 0.7124, 0.1714], ["K", "1a", 0.6388, 0.3052, 0.8316], ["K", "1a", 0.7844, 0.4251, 0.3357], ["Na", "1a", 0.3369, 0.6683, 0.6787], ["Na", "1a", 0.705, 0.3585, 0.082], ["Na", "1a", 0.725, 0.3771, 0.5894], ["Mo", "1a", 0.0089, 1.0139, 0.7227], ["Mo", "1a", 0.0715, 0.0484, 0.2226], ["Mo", "1a", 0.3383, 0.6676, 0.9411], ["Mo", "1a", 0.4262, 0.7346, 0.4535], ["O", "1a", 0.0015, 0.5327, 0.9578], ["O", "1a", 0.0516, 0.1085, 0.8353], ["O", "1a", 0.1559, 0.5929, 0.5263], ["O", "1a", 0.3021, 0.225, 0.6675], ["O", "1a", 0.3169, 0.6342, 0.3435], ["O", "1a", 0.4117, 0.202, 0.2104], ["O", "1a", 0.4311, 0.7103, 0.8283], ["O", "1a", 0.4519, 0.4808, 0.9964], ["O", "1a", 0.4876, 0.973, -0.0041], ["O", "1a", 0.5732, 0.0733, 0.4673], ["O", "1a", 0.6389, 0.6221, 0.4865], ["O", "1a", 0.7585, 0.0526, 0.6735], ["O", "1a", 0.9464, 0.6915, 0.7081], ["O", "1a", 0.9367, 0.7466, 0.1657], ["O", "1a", 0.9529, 0.2314, 0.1678], ["O", "1a", 0.9652, 0.994, 0.3335]], "relaxed_in": "r²SCAN", "starting_structure": "a calculated one from the Materials Project"}, "values": {"host_band_gap_eV": 5.88, "stable_charges": [1, -1], "further_charges_may_be_stable": true, "transition_levels": [{"charges": "+1/-1", "above_valence_band_eV": 2.24, "below_conduction_band_eV": 3.64}]}, "ground_state": {"method": "r²SCAN", "program": "our DFT code", "energy_above_hull_meV_per_atom": 6, "magnetic_order": "none"}, "notes_on_the_results": {"notes": ["Charges from +3 to −1 were calculated, in a supercell of 84 atoms whose images lie 10.2 Å apart. There, at one mean-value k-point, away from Γ, VASP relaxed 19 defect structures with PBEsol, and then, with r²SCAN, the best at each charge that the defect held. A relaxation stops, often at its first step in the second functional, once it is predicted to gain under 4 meV more in the first or 8 meV in the second, and that gain is counted. One that runs out of steps may have up to 50 meV left. The size correction (after Kumagai and Oba) uses a static permittivity of 6.0 to 8.2 by axis. Of three sites it is on the one that is lowest at a charge of −1, by 0.07 and 0.10 eV in PBEsol. Its other charges were started only there, and on another site its levels may differ. Of the four sites that Mo has, only three were calculated.", "A charge of +2 isn't counted, since in r²SCAN the last carrier at +2 lies on the host, and is repelled by the defect.", "As the Fermi level rises through the gap, the defect's charge seems to go from +2 to +1, then −1. (+2/+1) isn't settled, and came out 0.60 eV above the valence-band top and 5.28 eV below the conduction-band bottom. (+1/−1) lies 2.24 eV above the valence-band top and 3.64 eV below the conduction-band bottom. It takes more than one electron at once (negative U), and there the charge 0 lies 0.44 eV higher.", "Counting from the valence-band top, the study from r²SCAN's energies, in the same gap, has (+2/+1) at 0.58 eV; (+1/−1) at 2.09 eV. Not all of that study's levels are settled.", "At a charge of −1, it has 4 O at 1.86 to 1.88 Å, where Mo had 4 O at 1.75 to 1.78 Å. At a charge of +1, it has 5 O at 1.81 to 2.05 Å, where Mo had 4 O at 1.75 to 1.78 Å, and lies 0.8 Å off the site, and one O atom has moved 1.2 Å off its site, and two O have formed a bond of 1.51 Å. At a charge of +2, with one unpaired electron and 93% of the atoms' spin on two O, it has 5 O at 1.79 to 2.16 Å, where Mo had 4 O at 1.75 to 1.78 Å, and lies 0.9 Å off the site, and one O atom has moved 1.3 Å off its site, and two O have formed a bond of 1.36 Å.", "At a charge of +2, HSE06 leaves a force of 0.9 eV/Å, net of any in the perfect cell, on an atom, so that state might gain up to some tenths of an eV by relaxing.", "The remaining notes are on the crystal's structure and ground state.", "The crystal's relaxation moved far from the starting structure."], "on_the_method": {"known_error": "Only two deep acceptors' levels were checked, which were 0.06 and 0.13 eV deeper than measured."}}, "run_times": {"this_property": ["Our DFT code, r²SCAN single point (28 atoms, 24 k-points): 16 s on 16 vCPUs (Intel Xeon).", "Our DFT code, HSE06 single point with band energies (28 atoms, 12 k-points, bands at 3 k-points): 3.5 min on 16 vCPUs (Intel Xeon).", "Our DFT code, r²SCAN single point with band energies (28 atoms, 50 k-points, bands at 4 k-points): 12 s on 16 vCPUs (AMD EPYC).", "Our DFT code, r²SCAN DFPT Γ-point phonons, permittivity and Born charges with their ground state (28 atoms, 24 k-points, further k-points of its own for the field's response): 89 s on 16 vCPUs (AMD EPYC).", "pydefect, finite-size charge corrections, 22 runs: 2 to 4 s each on 4 vCPUs, summing to 52 s.", "Its runs, timed or not, include those on the perfect crystal, and the semilocal search for the defect's structures."]}}